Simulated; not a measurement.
{"formula": "MoF5", "space_group": "Pbcm", "property": "phonon spectrum", "method": {"name": "harmonic phonons by finite displacements in r²SCAN+U+rVV10", "program": "The DFT code for the forces and phonopy 4.13 for the interpolation, with our own scripts for the force constants and sums", "known_error": "In our tests of r²SCAN on magnetic insulators, mostly with a U, the highest optical frequency at Γ, without any longitudinal shift, was typically 1% from the measured one and at worst 35% (17 crystals), and the entropy, which lacks the spins' part, up to 22% too low (4)."}, "notes": ["The force constants are from frozen waves at 8 distinct wavevectors, on a superlattice that is at least 11 Å across.", "The LO–TO splitting is from Born charges and ε∞ found by perturbation theory with PBEsol+U, on the crystal as relaxed in PBEsol+U, with a U of 4.38 eV on Mo, so the longitudinal modes and the highest frequency are less sure than the rest.", "The optical frequencies at Γ are without the shift of the longitudinal modes.", "The sums over the modes are given whether or not the crystal survives to each temperature, and leave out anharmonicity, thermal expansion and the spins' part.", "An instability between the calculated wavevectors could be missed, as could a weak one to a uniform strain.", "The Debye temperature is that of a Debye spectrum with the same mean frequency, and can lie far from the usual one, which rests on the sound waves.", "The dispersion's lines are in the reciprocal axes of the conventional cell, and run from Γ up to the wave that doubles the primitive cell. A point with * is interpolated, which is least sure for the lowest branches, and can make a real mode imaginary. At ζ = 0 the longitudinal modes have their shift for that direction.", "Wavevectors q are in the reciprocal axes of the conventional cell.", "The remaining notes are on the crystal's structure and ground state.", "r²SCAN+U+rVV10 can choose the wrong magnetic order, or give one to a crystal that really has none.", "A U can give moments to a compound with one d electron that really has none, as it does the metal SrVO₃, and VO₂, whose ions really pair."], "caution": "Some of these results are doubtful; see the notes after them.", "structure": {"cell": {"a": 7.585, "b": 7.787, "c": 5.902}, "sites": [["Mo", "4d", 0.2402, 0.0869, 0.25], ["F", "4c", 0.1498, 0.25, 0], ["F", "4d", 0.0106, 0.02, 0.25], ["F", "4d", 0.4243, 0.235, 0.25], ["F", "8e", 0.3168, 0.5568, 0.5233]], "relaxed_in": "r²SCAN+U+rVV10 (U = 2.7 eV on Mo)", "starting_structure": "a guess, made by putting other elements into another crystal's structure, and relaxing or resizing it with learned potentials"}, "values": {"has_imaginary_modes": false, "highest_frequency_cm-1": 792, "optical_frequencies_at_gamma_cm-1": [30, 49, 50, 56, 61, 63, 64, 67, 73, 76, 82, 86, 92, 104, 105, 132, 142, 142, 150, 152, 158, 162, 164, 165, 169, 172, 175, 176, 184, 187, 198, 200, 208, 208, 209, 225, 231, 257, 259, 261, 262, 264, 265, 272, 275, 332, 337, 352, 357, 478, 479, 505, 522, 682, 690, 696, 698, 700, 701, 704, 714, 714, 724, 725, 727, 728, 737, 753, 764], "highest_longitudinal_frequency_at_gamma_cm-1": 792, "frequencies_at_zone_boundary_cm-1": {"q = (1/2, 1/2, 0)": [25, 25, 37, 37, 49, 49, 54, 54, 61, 61, 70, 70, 70, 70, 91, 91, 105, 105, 137, 137, 153, 153, 155, 155, 156, 156, 173, 173, 177, 177, 179, 179, 195, 195, 203, 203, 212, 212, 231, 231, 256, 256, 261, 261, 270, 270, 271, 271, 335, 335, 356, 356, 479, 479, 520, 520, 693, 693, 696, 696, 701, 701, 705, 705, 722, 722, 727, 727, 739, 739, 778, 778], "q = (0, 1/2, 0)": [28, 28, 37, 37, 44, 44, 54, 54, 68, 68, 71, 71, 71, 71, 85, 85, 104, 104, 137, 137, 152, 152, 157, 157, 157, 157, 172, 172, 174, 174, 178, 178, 195, 195, 205, 205, 207, 207, 231, 231, 259, 259, 261, 261, 268, 268, 277, 277, 335, 335, 355, 355, 479, 479, 534, 534, 691, 691, 696, 696, 702, 702, 704, 704, 725, 725, 729, 729, 748, 748, 763, 763], "q = (1/2, 0, 0)": [33, 35, 36, 36, 40, 41, 51, 53, 60, 63, 70, 71, 71, 80, 86, 88, 107, 107, 133, 143, 143, 149, 153, 159, 161, 163, 166, 166, 170, 174, 183, 192, 196, 202, 202, 204, 206, 214, 228, 228, 254, 260, 260, 262, 265, 268, 272, 275, 333, 336, 352, 365, 479, 479, 508, 516, 682, 689, 690, 702, 704, 705, 710, 711, 715, 725, 725, 734, 736, 742, 776, 786], "q = (1/2, 0, 1/2)": [36, 36, 40, 40, 47, 47, 58, 58, 64, 64, 78, 78, 90, 90, 94, 94, 112, 112, 124, 124, 144, 144, 148, 148, 166, 166, 171, 171, 185, 185, 194, 194, 197, 197, 204, 204, 213, 213, 220, 220, 230, 230, 236, 236, 285, 285, 290, 290, 344, 344, 348, 348, 503, 503, 508, 508, 689, 689, 691, 691, 698, 698, 715, 715, 728, 728, 729, 729, 746, 746, 758, 758], "q = (0, 0, 1/2)": [37, 37, 41, 41, 46, 46, 48, 48, 63, 63, 76, 76, 93, 93, 96, 96, 109, 109, 124, 124, 148, 148, 150, 150, 167, 167, 170, 170, 187, 187, 193, 193, 198, 198, 201, 201, 213, 213, 220, 220, 231, 231, 238, 238, 286, 286, 289, 289, 344, 344, 347, 347, 497, 497, 517, 517, 693, 693, 697, 697, 706, 706, 720, 720, 727, 727, 737, 737, 738, 738, 739, 739], "q = (0, 1/2, 1/2)": [38, 38, 38, 38, 50, 50, 50, 50, 70, 70, 70, 70, 92, 92, 92, 92, 121, 121, 121, 121, 147, 147, 147, 147, 169, 169, 169, 169, 190, 190, 190, 190, 200, 200, 200, 200, 215, 215, 215, 215, 233, 233, 233, 233, 289, 289, 289, 289, 345, 345, 345, 345, 503, 503, 503, 503, 690, 690, 690, 690, 710, 710, 710, 710, 732, 732, 732, 732, 743, 743, 743, 743], "q = (1/2, 1/2, 1/2)": [43, 43, 43, 43, 53, 53, 53, 53, 71, 71, 71, 71, 89, 89, 89, 89, 117, 117, 117, 117, 147, 147, 147, 147, 170, 170, 170, 170, 190, 190, 190, 190, 199, 199, 199, 199, 214, 214, 214, 214, 234, 234, 234, 234, 288, 288, 288, 288, 346, 346, 346, 346, 503, 503, 503, 503, 687, 687, 687, 687, 703, 703, 703, 703, 725, 725, 725, 725, 756, 756, 756, 756]}, "dispersion_cm-1": {"(ζ, 0, 0)": {"ζ = 0": [0, 0, 0, 30, 49, 50, 57, 61, 63, 64, 67, 73, 76, 82, 86, 92, 104, 105, 132, 142, 142, 153, 153, 158, 162, 164, 165, 169, 172, 175, 176, 184, 198, 200, 200, 208, 208, 212, 225, 231, 257, 259, 261, 262, 265, 267, 272, 275, 332, 337, 352, 363, 478, 479, 505, 522, 682, 690, 696, 698, 700, 701, 714, 714, 716, 724, 725, 728, 737, 748, 764, 792], "ζ = 1/4*": [18, 20, 24, 33, 45, 47, 55, 58, 62, 63, 65, 72, 78, 79, 86, 90, 106, 106, 133, 142, 143, 151, 153, 160, 160, 165, 166, 166, 169, 175, 183, 184, 198, 200, 202, 207, 207, 213, 225, 230, 256, 258, 261, 265, 265, 266, 272, 275, 332, 337, 352, 364, 479, 479, 506, 519, 682, 690, 692, 698, 702, 707, 711, 713, 714, 725, 725, 731, 736, 745, 770, 790], "ζ = 1/2": [33, 35, 36, 36, 40, 41, 51, 53, 60, 63, 70, 71, 71, 80, 86, 88, 107, 107, 133, 143, 143, 149, 153, 159, 161, 163, 166, 166, 170, 174, 183, 192, 196, 202, 202, 204, 206, 214, 228, 228, 254, 260, 260, 262, 265, 268, 272, 275, 333, 336, 352, 365, 479, 479, 508, 516, 682, 689, 690, 702, 704, 705, 710, 711, 715, 725, 725, 734, 736, 742, 776, 786]}, "(0, ζ, 0)": {"ζ = 0": [0, 0, 0, 30, 49, 50, 56, 61, 63, 64, 67, 73, 76, 82, 86, 92, 104, 105, 133, 142, 142, 150, 153, 158, 162, 164, 165, 169, 172, 175, 176, 184, 187, 200, 204, 208, 208, 209, 225, 240, 257, 259, 261, 262, 264, 272, 275, 275, 332, 337, 352, 357, 478, 479, 522, 547, 682, 690, 696, 700, 701, 704, 704, 714, 724, 725, 727, 728, 737, 753, 764, 767], "ζ = 1/4*": [17, 19, 24, 30, 48, 49, 52, 63, 63, 64, 68, 73, 74, 78, 85, 89, 104, 105, 135, 140, 145, 153, 153, 158, 159, 160, 169, 171, 173, 175, 175, 182, 189, 199, 204, 207, 208, 208, 227, 237, 259, 259, 259, 263, 265, 271, 276, 276, 333, 336, 353, 357, 479, 480, 525, 543, 684, 694, 696, 698, 698, 704, 705, 711, 725, 725, 729, 729, 738, 757, 759, 767], "ζ = 1/2": [28, 28, 37, 37, 44, 44, 54, 54, 68, 68, 71, 71, 71, 71, 85, 85, 104, 104, 137, 137, 152, 152, 157, 157, 157, 157, 172, 172, 174, 174, 178, 178, 195, 195, 205, 205, 207, 207, 231, 231, 259, 259, 261, 261, 268, 268, 277, 277, 335, 335, 355, 355, 479, 479, 534, 534, 691, 691, 696, 696, 702, 702, 704, 704, 725, 725, 729, 729, 748, 748, 763, 763]}, "(0, 0, ζ)": {"ζ = 0": [0, 0, 0, 30, 49, 50, 56, 61, 63, 64, 67, 73, 76, 82, 87, 92, 104, 105, 132, 142, 142, 150, 158, 158, 162, 164, 165, 172, 175, 176, 184, 187, 198, 200, 200, 208, 208, 209, 225, 231, 257, 259, 262, 264, 265, 272, 272, 275, 332, 337, 352, 357, 479, 505, 522, 542, 690, 696, 698, 700, 701, 704, 714, 714, 724, 725, 727, 728, 737, 751, 753, 764], "ζ = 1/4*": [25, 28, 35, 35, 41, 46, 55, 58, 64, 67, 68, 80, 84, 86, 88, 98, 102, 103, 129, 135, 146, 150, 152, 158, 164, 164, 166, 175, 180, 180, 185, 193, 198, 200, 203, 204, 206, 208, 225, 232, 239, 242, 246, 247, 280, 281, 284, 284, 337, 339, 349, 355, 485, 507, 513, 534, 692, 695, 695, 698, 702, 708, 715, 725, 725, 726, 727, 727, 737, 746, 747, 756], "ζ = 1/2": [37, 37, 41, 41, 46, 46, 48, 48, 63, 63, 76, 76, 93, 93, 96, 96, 109, 109, 124, 124, 148, 148, 150, 150, 167, 167, 170, 170, 187, 187, 193, 193, 198, 198, 201, 201, 213, 213, 220, 220, 231, 231, 238, 238, 286, 286, 289, 289, 344, 344, 347, 347, 497, 497, 517, 517, 693, 693, 697, 697, 706, 706, 720, 720, 727, 727, 737, 737, 738, 738, 739, 739]}}, "density_of_states": {"bin_width_cm-1": 40, "percent_of_modes": [5, 13, 7, 9, 14, 11, 5, 3, 5, 0, 0, 0, 4, 1, 0, 0, 0, 11, 9, 2]}, "mean_frequency_cm-1": 307, "mean_frequency_by_element_cm-1": {"Mo": 270, "F": 315}, "debye_temperature_of_the_mean_frequency_K": 589, "widest_gap_cm-1": 135, "branch_groups": [{"branches": 48, "range_cm-1": [0, 290], "kinetic_energy_percent": {"F": 82, "Mo": 18}}, {"branches": 4, "range_cm-1": [332, 365], "kinetic_energy_percent": {"F": 90}}, {"branches": 4, "range_cm-1": [479, 547], "kinetic_energy_percent": {"F": 96}}, {"branches": 16, "range_cm-1": [682, 792], "kinetic_energy_percent": {"F": 84, "Mo": 16}}], "zero_point_energy_meV_per_atom": 57.1, "vibrational_free_energy_meV_per_atom": {"50 K": 56, "100 K": 53, "200 K": 37, "298 K": 12, "600 K": -99, "1000 K": -304}, "vibrational_entropy_J_per_K_mol_atoms": {"50 K": 4.1, "100 K": 10.1, "200 K": 20.0, "298 K": 27.4, "600 K": 42.7, "1000 K": 54.9}, "isochoric_heat_capacity_J_per_K_mol_atoms": {"50 K": 6.0, "100 K": 11.5, "200 K": 17.0, "298 K": 19.9, "600 K": 23.3, "1000 K": 24.3}, "isochoric_specific_heat_at_298_K_J_per_g_K": 0.627, "mean_on_site_force_constant_N_per_m": {"Mo": 783, "F": 177}, "rms_displacement_along_one_axis_at_298_K_Å": {"Mo": 0.139, "F": 0.19}, "rms_displacement_along_one_axis_at_0_K_Å": {"Mo": 0.044, "F": 0.077}, "rms_displacement_by_axis_at_298_K_Å": {"Mo": {"a": 0.148, "b": 0.135, "c": 0.134}, "F": {"a": 0.201, "b": 0.193, "c": 0.175}}}, "measured": ["Measured on MoF5 (C2/m): highest zone-centre phonon 762 cm⁻¹ (powder, 298 K, infrared spectroscopy).", "Measured on MoF5 (monoclinic, C2/m): standard entropy 29.78 J/(K·mol of atoms) (298 K).", "Measured on MoF5 (monoclinic, C2/m): standard entropy 178.7 J/(mol K) (298 K)."], "ground_state": {"method": "r²SCAN+U+rVV10", "program": "dft", "energy_above_hull_meV_per_atom": 9, "magnetic_order": "antiferromagnetic"}, "notes_on_the_results": {"notes": ["The zone's boundary is listed only where a wave doubles the cell. The softest mode there has 51% of its kinetic energy on F and 49% on Mo. F moves furthest.", "The displacements are rough, since they rest on long waves that slide layers, chains or molecules past one another.", "The forces are those of its calculated antiferromagnetic order at 0 K.", "The remaining notes are on the crystal's structure and ground state.", "The crystal lies 9 meV per atom above another structure of this formula, one from the Materials Project in space group C2/m.", "The gap in r²SCAN+U+rVV10 may be too narrow, but a U on Mo or W can also open a gap in a crystal that is really a metal."]}, "run_times": {"this_property": ["r²SCAN+U+rVV10 single point, 95 runs (spin-polarised): from 21 s (24 atoms, 64 k-points) to 2.9 min (48 atoms, 32 k-points) on 16 vCPUs, summing to 1.7 h.", "PBEsol+U single point, 4 runs (24 atoms, spin-polarised): from 14 s (36 k-points) to 18 s (12 k-points, light settings) on 4 vCPUs, summing to 66 s.", "PBEsol+U search for the lowest filling of the orbitals, 2 runs (24 atoms, 8 k-points, spin-polarised, light settings): 31 to 57 s each on 4 vCPUs.", "PBEsol+U relaxation, 3 runs (24 atoms, spin-polarised): from 8 s (24 k-points, 2 steps) to 38 s (36 k-points, 15 steps) on 16 vCPUs (AMD EPYC), summing to 66 s.", "PBEsol+U single point with band energies, 2 runs (24 atoms, 90 k-points, spin-polarised): 22 s (bands at 29 k-points) and 36 s (bands at 58 k-points) on 16 vCPUs (AMD EPYC).", "PBEsol+U DFPT permittivity and Born charges with their ground state (24 atoms, 54 k-points, further k-points of its own for the field's response, spin-polarised): 50 s on 16 vCPUs (AMD EPYC).", "phonopy, phonon spectrum and thermal properties from given force constants (24 atoms): 8 s on 4 vCPUs (Intel Xeon).", "phonopy, phonon density of states from given force constants (24 atoms): 2 s on 4 vCPUs (Intel Xeon).", "phonopy, phonon dispersion from given force constants (24 atoms): 2 s on 4 vCPUs (Intel Xeon).", "Together these used 28 vCPU-hours."]}}